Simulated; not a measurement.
{"formula": "UNpO4", "space_group": "R-3m", "property": "magnetic ground state among collinear orders", "method": {"name": "r²SCAN+U (U = 1 eV on uranium and 1 eV on Np)", "program": "dft", "known_error": "Our tests don't give its error for the magnetic order of a compound of Np or Pu, and it can choose the wrong order, or give one to a crystal that really has none."}, "notes": ["The moments are spins alone, and a site's is that within a sphere whose radius is about 0.4 of its atom's shortest bond.", "The values with spin–orbit coupling rest on a further run, with no atom moved and the spins started along c. All the others leave it out. A small change in an actinide's spin doesn't show that the coupling matters little.", "The moments on uranium and neptunium are the spins alone, without the orbital moment, which opposes the spin and is usually as large or larger. The real moments on uranium and neptunium, and their order, may be quite different, or they may vanish.", "In our tests on UO₂, CeO₂ and CeF₃, the gap in r²SCAN+U was about 1 to 3 eV too narrow (against the measured gaps in Chen and Kaltsoyannis, J. Phys. Chem. C 126, 11426, 2022; Lukens et al., Chemical Science, 2023; and Itoh et al., Journal of Luminescence, 2009)."], "caution": "Some of these results are doubtful; see the notes after them.", "structure": {"cell": {"a": 3.848, "c": 19.035}, "sites": [["U", "3a", 0, 0, 0], ["Np", "3b", 0, 0, 0.5], ["O", "6c", 0, 0, 0.1254], ["O", "6c", 0, 0, 0.3752]], "relaxed_in": "r²SCAN+U (U = 1 eV on uranium and 1 eV on Np)", "starting_structure": "a calculated one from the Alexandria database"}, "values": {"magnetic_order": "ferromagnetic", "kind_of_order_is_decided_in_this_method": true, "net_moment_μB_per_formula_unit": 5.0, "magnetisation_T": 0.72, "site_moments_μB": {"U": 1.7, "Np": 2.72}, "with_spin_orbit": {"sizes_of_spin_moments_μB": {"U": 1.59, "Np": 2.59}, "net_spin_moment_μB_per_formula_unit": 4.76}, "without_it_on_the_same_k_points": {"sizes_of_spin_moments_μB": {"U": 1.7, "Np": 2.72}, "net_spin_moment_μB_per_formula_unit": 5.0}, "list_of_orders": [{"order": "parallel spins", "energy_meV_per_magnetic_atom": 0}, {"order": "spins opposed in none of the U–U pairs at 3.81 Å, half of the Np–U pairs at 3.86 Å and none of the U–U pairs at 3.87 Å", "energy_meV_per_magnetic_atom": 3.9}, {"order": "spins opposed in none of the U–U pairs at 3.81 Å, half of the Np–U pairs at 3.86 Å and half of the U–U pairs at 3.87 Å", "energy_meV_per_magnetic_atom": 4.8}, {"order": "spins opposed in all of the U–U pairs at 3.81 Å, half of the Np–U pairs at 3.86 Å and half of the U–U pairs at 3.87 Å", "energy_meV_per_magnetic_atom": 6.7}, {"order": "Np opposed to U (spins opposed in none of the U–U pairs at 3.81 Å, all of the Np–U pairs at 3.86 Å and none of the U–U pairs at 3.87 Å)", "energy_meV_per_magnetic_atom": 7.6}]}, "ground_state": {"method": "r²SCAN+U", "program": "dft", "energy_above_hull_meV_per_atom": 7}, "notes_on_the_results": {"notes": ["By their coarse meshes of k-points, the list's energies can be several meV off.", "This is the lowest state found from 12 collinear starts. The list's distances and energies, per U or Np atom, are from rougher runs with fewer k-points, on the structure relaxed from parallel spins. With the two compared states relaxed and with the full k-points, the best other state lies 3.7 meV per U or Np atom higher. The list leaves out further states, from +9.1 up.", "An order of the f orbitals strains the crystal by up to 1.2% and shifts atoms by up to 0.02 Å, which is averaged out in the structure that is given. Before that averaging, U has 8 O (4 at 2.34, 2 at 2.39 and 2 at 2.41 Å); Np has 8 O (4 at 2.35, 2 at 2.37 and 2 at 2.38 Å).", "The electrons with a U may settle in several states, and this is the lowest that a search found in this cell. The orbitals with a U have less symmetry than the starting structure, and the atoms were free to follow. An order of f orbitals can distort a crystal far more here than it really does."]}}